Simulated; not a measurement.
{"property": "capture of carriers at a defect's level", "host": "monoclinic HfO₂", "formula": "HfO2", "space_group": "P2_1/c", "defect": "Lu on a site of Hf next to Ta on a site of Hf", "symbol": "Lu_Hf–Ta_Hf", "level": "(-1/-2)", "series": ["Capture at the levels of Lu_Hf–Ta_Hf in monoclinic HfO₂", "Capture at the (-1/-2) level of Lu_Hf in monoclinic HfO₂, alone and with a neighbouring defect", "Capture at the (-1/-2) level of Ta_Hf in monoclinic HfO₂, alone and with a neighbouring defect"], "method": "Every value is calculated by DFT, and not measured, in our plane-wave PAW DFT code. Each is under its method's name: the screened hybrid HSE06; DD-r²SCAN, which is r²SCAN with a share of 1/ε∞ = 0.22 of unscreened exact exchange; the middle-range hybrid HISS; or plain r²SCAN, whose gap is too narrow. The cell has 144 sites, on r²SCAN's lattice, with one mean-value k-point and smooth cutoffs centred on 510 eV (HSE06 and HISS) and 540 eV (DD-r²SCAN and r²SCAN). Each charge's start came from a search of many sites, shapes and spins in r²SCAN and HSE06, on an earlier build. HSE06 relaxed those starts. To find two states that a downhill path joins, one charge's structure is then given the other charge and relaxed. Each method relaxed both states at those spins, and followed each along the line through the minima, with closed shells kept unpolarised. Lower electronic states were searched for at both minima's structures, and not at the other points. The points take a looser SCF tolerance than the default, which moved a test's energy by under 0.2 meV. Where the carrier leaves its orbital on the defect, the difference of the two curves is extended as a straight line. Levels have Kumagai and Oba's correction (Phys. Rev. B 89, 195205), and count from that method's own band edges. The ions beyond the cell are added, as a second vibration that a point charge displaces, to the relaxation energies, Huang–Rhys factors, light, barriers and cross-sections. Cross-sections follow Alkauskas, Yan and Van de Walle (Phys. Rev. B 90, 075202), on each method's anharmonic curves. All take HSE06's electron–phonon coupling with the bands within 26 meV of the edge, uncorrected for the cell's charge, and a point charge's Sommerfeld factor at HSE06's harmonic mean mass. That analysis is by our own code. There is no spin–orbit coupling, dispersion term, vibrational entropy or narrowing of the gap by vibrations.", "lab_check": {"result": "This kind missed most of the marks that were set before it was compared with measurements. Only its levels passed. The figures are HSE06's, mostly for Si, Ge and GaN, and no gate oxide or silicon nitride was checked.", "levels": "Passed in HSE06 and DD-r²SCAN, and missed in the other two. 55 of 57 were found, and missed by 0.13 eV on average (10% of the gap), and by up to 0.67. DD-r²SCAN's missed by 0.13, HISS's by 0.18 and r²SCAN's by 0.28. Differences within a host missed by 0.14 eV, which is 90% of their mean size, though those over 0.2 eV had the right sign in 93% of pairs. The only three in oxides (Ga₂O₃ and ZnO) were all about 0.4 eV too shallow (34 to 71% of their depth). HSE06's gaps of GaN and AlN are 8% too narrow, and the other hybrids' 5 to 16% too wide. Oxides' gaps may be further off.", "relaxation_energies": "Missed. 20 were too large by 0.17 eV on average (53% of the measured mean), as an offset and not a factor, and the other hybrids' were larger still. In GaN about 0.07 eV of that comes from how the measured ones are defined. Changes within a host were good to 28%, and those over 0.1 eV had the right sign in 96% of pairs. Ten phonon energies were 37% too low, largely as they leave out the ions beyond the cell.", "light": "Missed. All 16 energies were too low, by 0.45 eV on average (17%; DD-r²SCAN's missed by 12% and HISS's by 11%) and by up to 1.3 in ZnO, though changes over 0.2 eV within a host all had the right sign. Ten widths in GaN were within 11% on average, but their order was unreliable.", "cross_sections": "Missed badly. 30 of 44 got a value. The 16 that release under three times their relaxation energy were off by a median factor of 10, and by up to 10⁵. The other 14 were off by a median factor of about 6,000, and by up to 10¹⁰ or more, nearly all too low, as were all 7 at attractive centres.", "barriers": "Missed. The cross-sections' own had a value for only 11, which missed by 0.02 eV on average, or as much as their size. Of the 16 classical barriers on the curves, 8 were under 0.1 eV, and the rest were 0.12 to 2.3 eV. So a high barrier or a small cross-section here doesn't show that the real capture is slow."}, "known_error": "A random sample, of 69 levels of 25 defects, was repeated in HSE06 in a cell about twice as large, at one k-point. In gaps over 2 eV the levels moved by 0.3% of the gap on average, the relaxation energies by 1.5% of their mean and the barriers by 5% of theirs. In narrower gaps those were 1.3%, 7% and 27%, the last mostly in a few cases. Cross-sections typically moved under twofold, but at worst by over 10⁵ (in Ge). By the later, fuller set of those repeats, about one in nine distances between the minima, and one in seven Huang–Rhys factors, moved by 10% or more. Searching 26 crossings in all coordinates changed their barriers by about 20% of their mean, and lowered 5 by over 0.1 eV. In a small cell, VASP's HSE06 repeated 172 sums of the two relaxation energies to 0.3% of their mean in the wider gaps, and to 0.5% in the narrower. In one more it ended in another electronic state, and was 55% higher. A barrier that rests on an extended curve is rough. Searching 61 defects again, with three times the random moves, found a lower state at 7 of their 183 stable charges (4%).", "definitions": "Q is the mass-weighted distance along the straight line from the higher charge's minimum (x = 0) to the lower's (x = 1). A charge's relaxation energy is its energy at the other's structure above its own minimum. Its phonon energy is from the cell's curvature along Q about that minimum, and its Huang–Rhys factor counts the phonons in its relaxation. A barrier on the curves is the least classical energy at which the two states meet, with the carrier at its band's edge. Tunnelling or a crossing off the line can make a real activation energy far lower, and a repulsive centre's field adds to it. Marcus's is (released − λ)²/4λ, for the mean relaxation energy λ, where the two are within twofold. A capture is inverted if it releases more than the final charge's relaxation energy. Light's energies are vertical ones, between the level and that band's edge. They're given where they lie in the gap and both charges keep the carrier on the defect, and don't show that it glows. A width is at half height, for a Gaussian. It takes one vibration along the line for all those in the cell, and so is narrower than they would give wherever soft and stiff ones both take part. A cross-section is for direct capture by many phonons alone, into one final structure, and is the coefficient over √(3kT/m), with the density-of-states mass. It leaves out capture through excited or hydrogen-like states, other vibrations, Auger capture and light, so a real one can be far larger. The carrier is taken to be in its band, though many oxides trap holes by themselves. A host's atom between the sites, with an empty site beside it, has sometimes just swung aside by about 1 Å, with its bonds whole. A small v is a vacancy.", "notes_with_values_in_HSE06_unless_they_name_another_method": ["In this host HSE06 traps a hole with no defect, about 0.11 eV from its band's edge. So a defect binds one only by as much as its level is deeper than that.", "Some of these results are doubtful; see the notes after them."], "band_gap_eV": {"HSE06": 5.72, "DD-r²SCAN": 6.58, "HISS": 6.58, "r²SCAN": 4.59}, "level_above_valence_band_eV": {"HSE06": 5.41, "DD-r²SCAN": 5.82, "HISS": 6.09, "r²SCAN": 4.55}, "distance_between_the_minima_u½Å": {"HSE06": 1.55, "DD-r²SCAN": 1.51, "HISS": 1.48, "r²SCAN": 1.48}, "longest_move_of_an_atom_Å": {"HSE06": 0.08, "DD-r²SCAN": 0.09, "HISS": 0.09, "r²SCAN": 0.08}, "part_of_each_relaxation_energy_from_ions_beyond_the_cell_eV": 0.28, "states": [{"charge": -1, "net_spin_μB": 1, "structure_in_HSE06": "One Lu lies on a 7-fold site of Hf, with 7 O at 2.14 to 2.34 Å. One Ta lies on a 7-fold site of Hf, with 7 O at 2.01 to 2.23 Å. Those two atoms are 3.30 Å apart.", "relaxation_energy_eV": {"HSE06": 0.82, "DD-r²SCAN": 0.88, "HISS": 0.92, "r²SCAN": 0.72}, "phonon_energy_meV": {"HSE06": 43, "DD-r²SCAN": 47, "HISS": 50, "r²SCAN": 40}, "Huang_Rhys_factor": {"HSE06": 16.0, "DD-r²SCAN": 16.0, "HISS": 16.0, "r²SCAN": 14.0}}, {"charge": -2, "net_spin_μB": 2, "structure_in_HSE06": "One Lu lies on a 7-fold site of Hf, with 7 O at 2.14 to 2.36 Å. One Ta lies on a 7-fold site of Hf, with 7 O at 2.07 to 2.25 Å. Those two atoms are 3.32 Å apart.", "relaxation_is_a_rough_one_from_an_extended_curve_in": "r²SCAN", "relaxation_energy_eV": {"HSE06": 0.72, "DD-r²SCAN": 0.8, "HISS": 0.85, "r²SCAN": 0.59}, "phonon_energy_meV": {"HSE06": 41, "DD-r²SCAN": 45, "HISS": 47, "r²SCAN": 37}, "Huang_Rhys_factor": {"HSE06": 14.0, "DD-r²SCAN": 15.0, "HISS": 15.0, "r²SCAN": 12.0}}], "electron_capture": {"reaction": "Lu_Hf–Ta_Hf(-1) + e⁻ → Lu_Hf–Ta_Hf(-2)", "centre": "repulsive", "energy_released_eV": {"HSE06": 0.31, "DD-r²SCAN": 0.76, "HISS": 0.49, "r²SCAN": 0.04}, "barrier_on_the_curves_eV": {"HSE06": 0.07, "DD-r²SCAN": 0.0, "HISS": 0.04}, "Marcus's_barrier_eV": {"HSE06": 0.07, "DD-r²SCAN": 0.0, "HISS": 0.04, "r²SCAN": 0.15}, "absorbed_light_that_frees_the_carrier_eV": {"HSE06": 1.13, "DD-r²SCAN": 1.64, "HISS": 1.41, "r²SCAN": 0.75}, "direct_multiphonon_cross_section_at_300_K_cm²": {"HSE06": 4.4e-18, "DD-r²SCAN": 4.4e-17, "HISS": 9.4e-18, "r²SCAN": 1.7e-19}, "its_range_among_the_hybrids_in_decades": 1.0, "in_HSE06": {"coupling_eV_per_u½Å": 0.027, "coupling_taken_at": "Lu_Hf–Ta_Hf(-2)", "Sommerfeld_factor_at_300_K": 0.009, "coefficient_at_300_K_cm³_per_s": 4.1e-11, "cross_section_cm²": {"150 K": 7.7e-19, "450 K": 1.1e-17}, "its_activation_energy_near_300_K_eV": 0.06}}, "hole_capture": {"reaction": "Lu_Hf–Ta_Hf(-2) + h⁺ → Lu_Hf–Ta_Hf(-1)", "centre": "attractive", "energy_released_eV": {"HSE06": 5.41, "DD-r²SCAN": 5.82, "HISS": 6.09, "r²SCAN": 4.55}, "barrier_rests_on_an_extended_curve_in": "HSE06, DD-r²SCAN, HISS and r²SCAN", "barrier_on_the_curves_eV": {"HSE06": "over 2.5", "DD-r²SCAN": "over 2.5", "HISS": "over 2.5", "r²SCAN": "over 2.5"}, "Marcus's_barrier_eV": {"HSE06": "over 2.5", "DD-r²SCAN": "over 2.5", "HISS": "over 2.5", "r²SCAN": "over 2.5"}, "emitted_light_eV": {"HSE06": 4.59, "DD-r²SCAN": 4.94, "HISS": 5.17, "r²SCAN": 3.83}, "its_width_at_0_K_eV": {"HSE06": 0.52, "DD-r²SCAN": 0.54, "HISS": 0.56, "r²SCAN": 0.49}, "doubts_on_the_cross_section": "In HSE06 the capture releases over three times its relaxation energy, where one vibration gives far too little, and other routes usually take over. An attractive centre often captures much faster through its hydrogen-like states.", "direct_multiphonon_cross_section_at_300_K_cm²": {"HSE06": "under 1e-24", "DD-r²SCAN": "under 1e-24", "HISS": "under 1e-24", "r²SCAN": "under 1e-24"}, "in_HSE06": {"coupling_eV_per_u½Å": 0.024, "coupling_taken_at": "Lu_Hf–Ta_Hf(-1)", "Sommerfeld_factor_at_300_K": 30.0}}, "agreement_between_methods": {"the_level_lies": {"in the gap's upper half": "HSE06, DD-r²SCAN, HISS and r²SCAN"}, "the_lower_barrier_on_the_curves_is": {"the electron's": "HSE06, DD-r²SCAN, HISS and r²SCAN"}, "the_electron's_capture_is": {"not inverted": "HSE06, DD-r²SCAN, HISS and r²SCAN"}, "the_hole's_capture_is": {"inverted": "HSE06, DD-r²SCAN, HISS and r²SCAN"}, "range_of_λ_among_the_hybrids_as_percent_of_its_mean": 14}, "atoms_in_HSE06": {"orbital_that_takes_the_carrier": "By Löwdin's projections at x = 0.5 and one k-point, which can make like atoms differ, it has 64% on Ta1 (mostly d), and 3% on the half of the atoms that is furthest from the defect.", "bonds_and_near_distances_that_change_most_Å_from_-1_to_-2": ["O3–Ta1 2.025 → 2.119", "O1–Ta1 2.006 → 2.071", "Hf2–O3 2.069 → 2.005", "Hf3–O5 2.225 → 2.162", "O7–Hf1 2.248 → 2.186", "O5–Ta1 2.158 → 2.214"], "columns": "atom | place at x = 0, in Å from the defect's middle | move to x = 1, in Å | moments at x = 0 and 1, in μB | Bader charges likewise", "nearest_atoms": ["Lu1 | -1.24 0.21 -1.07 | 0.02 -0.01 0.02 | 0.01 0.01 | 2.24 2.23", "Ta1 | 1.24 -0.21 1.07 | 0.06 0.01 0.01 | 0.69 1.28 | 2.68 2.27", "O1 | 0.63 -0.83 -0.74 | -0.03 -0.06 -0.01 | 0.01 0.03 | -1.34 -1.36", "O2 | -0.43 0.91 0.91 | -0.01 0.00 0.00 | 0.03 0.03 | -1.34 -1.35", "O3 | 0.05 -1.67 1.82 | -0.02 -0.06 0.00 | 0.03 0.05 | -1.34 -1.36", "O4 | -0.05 1.83 -1.83 | 0.01 -0.01 0.00 | 0.00 0.00 | -1.36 -1.37", "O5 | 1.84 1.27 2.51 | 0.02 0.06 0.06 | 0.02 0.05 | -1.40 -1.41", "O6 | 2.88 -1.32 0.11 | 0.07 -0.01 -0.04 | 0.03 0.04 | -1.40 -1.41", "O7 | 2.33 -1.22 2.71 | 0.07 -0.03 0.03 | 0.02 0.04 | -1.40 -1.42", "O8 | -1.94 -1.29 -2.55 | 0.00 0.00 0.00 | 0.00 0.00 | -1.41 -1.42", "O9 | 2.30 1.35 -0.11 | 0.02 0.04 -0.01 | 0.02 0.03 | -1.40 -1.41", "O10 | -2.86 1.39 -0.04 | -0.01 -0.01 0.00 | 0.00 0.00 | -1.42 -1.42", "O11 | -2.38 -1.37 0.15 | -0.01 -0.01 0.00 | 0.00 0.00 | -1.41 -1.41", "O12 | -2.42 1.32 -2.77 | 0.00 0.00 0.00 | 0.00 0.00 | -1.41 -1.42", "Hf1 | 3.44 -2.78 1.52 | -0.02 0.02 -0.01 | 0.01 0.06 | 2.77 2.74", "Hf2 | -1.68 -2.78 1.53 | 0.02 0.00 0.01 | 0.01 0.03 | 2.76 2.74", "Hf3 | 0.78 2.83 3.70 | 0.01 -0.01 0.01 | 0.01 0.01 | 2.77 2.76"]}, "curves_in_HSE06": {"columns": "x | Q in u½Å | the cell's energy in eV above its own minimum, of Lu_Hf–Ta_Hf(-1) | of Lu_Hf–Ta_Hf(-2). Brackets mark a point that the curve leaves out, as one charge's electrons are changing their state there or before it, and a dash one that wasn't obtained.", "points": ["-2.34 | -3.62 | 2.456 | –", "-1.62 | -2.51 | 1.362 | –", "-1.05 | -1.63 | 0.596 | –", "-0.51 | -0.79 | 0.140 | (0.759)", "0.00 | 0.00 | 0.000 | 0.436", "0.25 | 0.39 | 0.034 | 0.253", "0.50 | 0.77 | 0.135 | 0.115", "0.75 | 1.16 | 0.302 | 0.029", "1.00 | 1.55 | 0.536 | 0.000", "1.55 | 2.39 | 1.275 | 0.146", "2.11 | 3.26 | 2.345 | 0.604", "2.68 | 4.15 | (3.714) | 1.401", "3.29 | 5.08 | – | 2.599"]}, "host_crystal": {"primitive_cell_Å": ["5.1136 0.0000 -0.0068", "0.0000 5.1816 0.0000", "-0.8647 0.0000 5.2237"], "supercell_matrix": [[-1, 2, -1], [1, 2, 1], [2, -1, -1]], "nearest_image_Å": 12.4, "means_over_directions_in_r²SCAN": {"optical_permittivity": 4.55, "static_permittivity": 17.6, "mean_longitudinal_optical_phonon_meV": 83}, "masses_of_one_band_and_valley_in_HSE06": {"electron": {"density_of_states": 1.6, "harmonic_mean": 1.3}, "hole": {"density_of_states": 3.1, "harmonic_mean": 2.7}}}, "notes_on_the_results": {"notes_with_values_in_HSE06_unless_they_name_another_method": ["In the search for starts this pair at -2 lay above its separated parts at every Fermi level, so there it isn't bound, and would last only while they can't move."]}, "run_times": ["HSE06 relaxation and search for lower electronic states in our DFT code, 3 runs (144 atoms): 48 to 65 s each on one H100.", "HSE06 in our DFT code: both charges' relaxations, the points of both curves, and the searches for lower electronic states (144 atoms): 339 s on one H100.", "HSE06 relaxation of the perfect supercell, and band edges in the primitive cell, in our DFT code (144 atoms): 19 s on one H200.", "HSE06 electron–phonon couplings with the band edges in our DFT code (144 atoms): 244 s on one H100.", "DD-r²SCAN in our DFT code: both charges' relaxations, the points of both curves, and the searches for lower electronic states (144 atoms): 438 s on one H100.", "DD-r²SCAN relaxation of the perfect supercell, and band edges in the primitive cell, in our DFT code (144 atoms): 17 s on one H200.", "HISS in our DFT code: both charges' relaxations, the points of both curves, and the searches for lower electronic states (144 atoms): 501 s on one H100.", "HISS relaxation of the perfect supercell, and band edges in the primitive cell, in our DFT code (144 atoms): 49 s on one H200.", "r²SCAN in our DFT code: both charges' relaxations, the points of both curves, and the searches for lower electronic states (144 atoms): 1,508 s on 32 vCPUs (Intel Xeon 6975P-C).", "r²SCAN relaxation of the perfect supercell, and band edges in the primitive cell, in our DFT code (144 atoms): 20 s on 32 vCPUs (AMD EPYC)."]}